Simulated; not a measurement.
{"formula": "Pb2PdCl6", "space_group": "P2_1/c", "property": "relaxed structure and formation energy", "method": {"name": "r²SCAN+rVV10", "program": "dft", "known_error": "On compounds with a large volume per atom in our tests, it missed measured formation enthalpies by 0.06 eV per atom and volumes by 1.7% on average. Its competing phases and elements may have used any of our builds. Put on one zero, their energies agreed within 0.13 meV per atom in nine of ten, but about one magnetic run in fifty ended in another state."}, "notes": ["A learned potential took the relaxation's first steps, and DFT finished it. No distortion of lower symmetry was looked for, except any that an order of spins or orbitals brings, so the crystal may be unstable against one.", "The values with spin–orbit coupling rest on a further run, with no atom moved. All the others leave it out. In our tests on four compounds of Pb, formation energies lay 0.12 eV per atom below measured enthalpies on average without the coupling, and 0.03 below with it.", "The hull is built from a list of measured and predicted phases of these elements, in the same method. Most of those were relaxed by a learned potential and then loosely by DFT, which in a few left the potential's cell as it was.", "In our tests the cohesive energies of 22 transition metals missed by 0.4 eV per atom on average, and a compound carries its elements' errors in proportion.", "Without spin–orbit coupling, which lowers free atoms of Tl, Pb, Bi and Po, the cohesive energy is too high.", "A label such as Cl1 counts that element's sites, in the structure's order.", "The formation energy is relative to fcc Pb, fcc Pd (ferromagnetic in r²SCAN+rVV10, unlike the real metal; the moments lower that metal by about 10 meV per Pd atom) and Cl₂ molecules.", "Our list of phases has no other structure of this formula, so none was compared.", "In our tests on compounds of Rh, Ir, Pd, Pt or Au with oxygen or a halogen, the gap in r²SCAN+rVV10 was typically 30 to 50% narrower than HSE06's, which may itself be too wide."], "values": {"formation_energy_eV_per_atom": -1.209, "energy_above_hull_meV_per_atom": 4, "cohesive_energy_eV_per_atom": 3.27, "band_gap_eV": 1.6, "gap_is_direct": false, "least_direct_gap_eV": 1.69, "density_g_per_cm3": 5.39, "volume_Å3_per_atom": 25.12, "magnetic_order": "none", "formation_energy_with_spin_orbit_eV_per_atom": -1.138, "band_gap_with_spin_orbit_eV": 1.56, "least_direct_gap_with_spin_orbit_eV": 1.65, "dimensions_of_bonding": 3, "is_polar": false, "nearest_neighbours_Å": {"Pd–Cl": 2.32, "Pb–Cl": 2.82}, "neighbours": {"Pb": "8 Cl at 2.82 to 3.31 Å [1 more Cl at 3.68 Å]", "Pd": "6 Cl (4 at 2.32 and 2 at 3.10 Å) [PdCl₄ square]", "Cl1": "2 Pd at 2.32 and 3.10 Å and 3 Pb (1 at 3.13, 1 at 3.21 and 1 at 3.31 Å)", "Cl2": "1 Pd at 2.32 Å and 2 Pb at 3.00 and 3.05 Å", "Cl3": "3 Pb (1 at 2.82, 1 at 2.85 and 1 at 2.93 Å)"}, "shortest_distances_of_other_pairs_Å": {"Pb–Pd": 3.86}, "lowest_mixture_of_other_formulas": [{"formula": "PbCl2", "space_group": "Pnma", "share_of_atoms": 0.667, "formation_energy_eV_per_atom": -1.464, "structure_is_from": "the Materials Project"}, {"formula": "PdCl2", "space_group": "P2_1/c", "share_of_atoms": 0.333, "formation_energy_eV_per_atom": -0.712, "structure_is_from": "the Materials Project"}], "energy_above_that_mixture_meV_per_atom": 4}, "structure": {"cell": {"a": 8.964, "b": 6.192, "c": 8.146, "beta": 90.85}, "sites": [["Pb", "4e", 0.2785, 0.0508, 0.6208], ["Pd", "2a", 0, 0, 0], ["Cl", "4e", 0.0487, 0.1923, 0.3483], ["Cl", "4e", 0.2457, 0.6106, 0.4717], ["Cl", "4e", 0.4385, 0.1369, 0.3282]], "relaxed_in": "r²SCAN+rVV10", "before_relaxation": {"source": "a calculated one from the Materials Project", "space_group": "P2_1/c", "cell": {"a": 9.101, "b": 6.356, "c": 8.127, "beta": 90.88}, "sites": [["Pb", "4e", 0.2812, 0.047, 0.6233], ["Pd", "2a", 0, 0, 0], ["Cl", "4e", 0.0548, 0.1986, 0.3526], ["Cl", "4e", 0.2401, 0.617, 0.4709], ["Cl", "4e", 0.4415, 0.1485, 0.3324]]}}, "notes_on_the_results": {"notes": ["Through its 8 Cl, Pb shares a face with 1 Pd, edges with 4 Pb and 2 Pd, and corners with 6 Pb and 1 Pd. Through its 6 Cl, Pd shares faces with 2 Pb, edges with 4 Pb, and corners with 2 Pb and 4 Pd (Pd–Cl–Pd 141°).", "No moments survive from a start with parallel spins.", "The band gap is indirect, from the zone-boundary point k = (0.5, 0, 0) to the zone-boundary point k = (0.5, 0.5, 0). The least direct gap lies at a point near k = (0.44, 0.27, −0.08). Here k is in the reciprocal axes of the conventional cell."]}, "run_times": {"relaxation_and_ground_state": ["r²SCAN+rVV10 single point (18 atoms, 24 k-points, spin-polarised): 11 s on 16 vCPUs (AMD EPYC).", "r²SCAN+rVV10 single point (18 atoms, 18 k-points): 15 s on 4 vCPUs (AMD EPYC).", "r²SCAN+rVV10 relaxation, 2 runs (18 atoms): 11 s (90 k-points, 2 steps) and 14 s (24 k-points, 8 steps) on 16 vCPUs (AMD EPYC).", "r²SCAN+rVV10 single point with band energies, 2 runs (18 atoms, 24 k-points): 13 s (bands at 45 k-points) and 14 s (bands at 74 k-points) on 16 vCPUs (AMD EPYC).", "r²SCAN+rVV10+SOC single point with band energies (18 atoms, 18 k-points, bands at 15 k-points): 20 s on 16 vCPUs (AMD EPYC).", "Together these used 23 vCPU-minutes."]}}